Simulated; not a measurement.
{"fragment": "SiH2Cl2", "formula": "SiH2Cl2", "covered_by": "Cl*, 14 in the cell, or 9.1 a nm²", "face": "NbSi₂(10-12)", "about": "Part of a network of reactions for the thermal atomic layer deposition of NbSi2 on itself. The slab was cut from the crystal at rev-vdW-DF2's lattice (a = 4.810, c = 6.607 Å), and is 7.6 Å thick, with its lowest 52% of atoms held and Si outermost. In rev-vdW-DF2 it had the lowest surface energy, by only 1 to 3%, of 24 endings of 6 low-index faces that aren't polar, each in its smallest cell, at chemical potentials midway between those of the film's equilibria with its two neighbouring solids. In rev-vdW-DF2's tests of this slab with Cl, CO and an adatom, a finer k-mesh than the energies' moved an energy of adsorption by up to 0.006 eV (0.5%), a wider cell (where the site was the same) by 0.01 eV (1.0%), and more held layers by 0.03 eV (2.5%), where the percentages are of those energies' mean size.", "method": "Plane-wave PAW DFT in our DFT code. rev-vdW-DF2 made the structures and vibrations, from starts that learned potentials proposed, and r²SCAN+rVV10, optB88-vdW and RPBE are single points on those structures. optB88-vdW is close kin to rev-vdW-DF2, so their agreement shows little. RPBE has no dispersion, so it binds large fragments too weakly, to the slab and to each other. A star marks what is adsorbed. Energies are electronic, with no zero-point energy unless they say so. PET-MAD ran with D3 dispersion. The slab is Nb27Si60, with its lowest 45 atoms held, in a cell of 1.53 nm² by 27.5 Å, with a dipole correction. Its k-mesh is 2×2 shifted for structures and 3×3 shifted for energies, which are extrapolated from a Gaussian smearing of 0.2 eV. Each energy had a search for lower electronic states. rev-vdW-DF2's also tested for a magnet, and the other methods have spin only where it found one. In a bond or a structure the slab's atoms are marked (s) and the layer's (l), and z is from the slab's highest atom under the layer alone. Atoms count as bonded within 1.22 times the sum of their covalent radii plus 0.1 Å, and hollows of different stacking aren't told apart. Wavenumbers are with the slab held still, so by the reduced mass the stretch of a bond to one of its atoms is too low, by up to about half where that atom is much the lighter. The layer is held still too, so the stretch of a heavy atom's bond to one of its light atoms can be several times too low. The layer's copies are spectators, and whatever the equation names is added to them. Every structure has that same count, which stay whole on the slab but are arranged anew, and its energy is taken against the layer alone, as its own search arranged it, which needn't be the lowest way. What is added can squeeze the spectators into the rest of a small cell, which can cost more than on a wide face at this coverage. Only a metal atom that is added, bare or in a complex, may bond to spectators, and not if one of its ligands is their like. Any other bond to one counts as another species, and so as another step. Whether such a layer would form, or last at a process's temperature, isn't tested here.", "the_layer_alone_in_rev-vdW-DF2": {"copies_by_their_bonds": {"Cl to 1 Nb and 1 Si": 9, "Cl to 1 Si": 4, "Cl to 2 Nb": 1}, "it_rebuilds_the_face": "It moves atoms of the slab by up to about 1.6 Å."}, "known_errors": ["Against 9 binding energies of H, O and small molecules on Ru, Rh and Ir, derived from measurements, the mean absolute error was 0.33 eV (29% of the mean size) in rev-vdW-DF2, 0.49 (43%) in r²SCAN+rVV10, 0.33 (29%) in optB88-vdW and 0.29 (25%) in RPBE. In rev-vdW-DF2, all of them were too strong. RPBE's error is mostly that of NH₃ and two alkanes, which it binds too weakly or not at all. In rev-vdW-DF2, 7 differences between them of over 0.2 eV (0.61 on average) were 25% off, and 100% had the right sign. So rev-vdW-DF2 missed our pass mark (0.2 eV and 25%, with differences under 50% off and 85% right in sign). Trends between faces are barely tested. No measured case had a halogen, a precursor or a large ligand, or was on Mo or a compound.", "That check is of clean faces. Among spectators only two values were checked, water's binding among O on Ru and CO's barrier to burning among O on Rh (with 0.44 of a layer, against the measured 0.5), and the mean absolute error was 0.18 eV (20% of the mean size) in rev-vdW-DF2, 0.33 (37%) in r²SCAN+rVV10, 0.18 (21%) in optB88-vdW and 0.27 (30%) in RPBE. These are too few for a pass.", "A lower arrangement may exist. A fragment that is no step's reactant has seldom had such a start.", "Of 161 random states and tops on covered faces, a search twice as long from another seed found one lower by over 0.1 eV for 29 (18%), by 1.12 eV at most, and only a higher one for 25. It found one for 1 of the 2 that had none.", "In 14 random cases with no spin in the narrower cells, VASP's r²SCAN+rVV10 gave the saddles' heights over their two ends within 0.008 eV of this program's on average (1.0% of their mean size), and 0.04 eV at worst."], "search": "The learned potential PET-MAD relaxed 112 starts, and then 192 changes to the lowest. The starts brought the free molecule down onto the layer or into a hole in it, or took its poses from the clean face, so a lower form may lie behind a barrier. Some were set aside, as it broke up (19 starts); one of the slab's atoms left its site (3 starts). Another learned potential relaxed the lowest again. DFT relaxed 5 of the proposed structures.", "reaction": "SiH2Cl2(g) → SiH2Cl2*", "its_energy_eV": {"covered": {"rev-vdW-DF2": -0.36, "r²SCAN+rVV10": -0.37, "optB88-vdW": -0.48, "RPBE": 0.19, "range": "0.67 eV, 191% of their mean size (0.12 eV without RPBE)", "signs": "differ, but only by RPBE's"}, "clean": {"rev-vdW-DF2": -0.94, "r²SCAN+rVV10": -0.94, "optB88-vdW": -0.79, "RPBE": -0.02}}, "rise_from_the_clean_face_eV": {"rev-vdW-DF2": 0.58, "r²SCAN+rVV10": 0.57, "optB88-vdW": 0.31, "RPBE": 0.21, "range": "0.37 eV, 89% of their mean size (0.27 eV without RPBE)", "signs": "agree"}, "in_rev-vdW-DF2": {"bonded": "it lies clear of the slab", "bonded_on_the_clean_face": "Si to 2 Nb and 1 Si; H to 1 Nb (×2)", "bonds_to_the_slab_Å": "none, and the nearest contact is 4.44 Å", "own_bonds_Å": {"Cl1–Si2": 2.06, "Si2–H3": 1.48, "Si2–H4": 1.48, "Si2–Cl5": 2.06}, "bader_charge_e": 0.01, "bader_charges_e": {"Cl1": -0.74, "Si2": 2.75, "H3": -0.63, "H4": -0.62, "Cl5": -0.74}, "work_function_eV": {"the_layer_alone": 5.33, "with_it": 5.19}, "wavenumbers_cm-1": "20 28 38 42 48 77 179 498 549 573 682 834 921 2203 2222", "to_the_nearest_spectators_Å": ["Cl1–Cl(l) 3.57", "Cl1–Cl(l) 3.58", "Cl1–Cl(l) 3.72"], "structure_Å": "Cl1 0.00 0.00 3.15; Si2 0.53 -1.71 4.18; H3 0.74 -1.34 5.60; H4 1.72 -2.30 3.53; Cl5 -1.02 -3.06 4.09; Cl(l) 1.89 1.45 0.49; Cl(l) -2.59 1.93 1.62; Cl(l) 1.88 -1.70 0.43"}, "notes": ["SiH2Cl2* is bound differently on the clean face (Si to 2 Nb and 1 Si; H to 1 Nb (×2)), so the two faces' values are of unlike states."], "doubts": ["Some of these results are doubtful; see the notes after them."], "notes_on_the_results": {"doubts": ["SiH2Cl2*, with the layer, moves an atom of the slab by about 1.69 Å, so it doesn't simply lie on the face as that was cut.", "In rev-vdW-DF2 1 of 5 starts of SiH2Cl2* didn't stay as they were. The lowest of those became SiHCl2* + H*, 1.15 eV above the given state, which may be short-lived.", "On PET-MAD 20 of 112 starts of SiH2Cl2* broke up, so it may split where it reaches the slab, as most of those starts put it in a ready hole in the layer. Its state is only the lowest that stayed whole.", "In rev-vdW-DF2 1 of 3 starts of SiH2Cl2* on the clean face didn't stay as they were. The lowest of those became SiHCl2* + H*, 0.22 eV above the given state, which may be short-lived."]}, "run_times": ["a search for a fragment's layers with the learned potential PET-MAD (107 atoms): 3,596 s on 16 vCPUs (AMD EPYC).", "anneals by molecular dynamics, and relaxations with a learned potential, and not DFT (101 atoms): 86 s on one shared H100.", "relaxations with a learned potential, and not DFT, 2 runs (101 to 106 atoms): 1 to 2 s each on one shared H100.", "rev-vdW-DF2 relaxation of a slab in our DFT code, 10 runs (101 to 106 atoms): 80 to 689 s each on 16 vCPUs (AMD EPYC, Intel Xeon).", "rev-vdW-DF2 single point on a slab in our DFT code, with a search for lower electronic states, 9 runs (101 to 106 atoms): 29 to 909 s each on 16 vCPUs (AMD EPYC, Intel Xeon).", "a search for a fragment's poses with the learned potential PET-MAD (92 atoms): 770 s on 16 vCPUs (AMD EPYC).", "a search for a fragment's poses among spectators with the learned potential PET-MAD (106 atoms): 2,393 s on 16 vCPUs (Intel Xeon).", "r²SCAN+rVV10 single point on a slab in our DFT code, with a search for lower electronic states, 5 runs (101 to 106 atoms): 157 to 512 s each on 16 vCPUs (AMD EPYC, Intel Xeon).", "optB88-vdW single point on a slab in our DFT code, with a search for lower electronic states, 5 runs (101 to 106 atoms): 52 to 201 s each on 16 vCPUs (AMD EPYC, Intel Xeon).", "RPBE single point on a slab in our DFT code, with a search for lower electronic states, 5 runs (101 to 106 atoms): 27 to 69 s each on 16 vCPUs (AMD EPYC, Intel Xeon).", "rev-vdW-DF2 force constants of an adsorbate by finite differences in our DFT code (106 atoms): 1,206 s on 16 vCPUs (Intel Xeon).", "rev-vdW-DF2 relaxation with a molecule's height held in our DFT code, with the learned potential PET-MAD choosing the steps (106 atoms): 138 s on 16 vCPUs (Intel Xeon)."]}